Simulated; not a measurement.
{"formula": "OsS2", "space_group": "Pa-3", "property": "spin–orbit splittings at the band edges", "method": {"name": "r²SCAN with spin–orbit coupling", "program": "dft", "known_error": "In our tests on 11 semiconductors with no atom heavier than tellurium, r²SCAN's split-off energies were typically 5% under the measured ones (in Carrier and Wei, arXiv:cond-mat/0403409), while its gaps are usually too narrow, and its spin splittings have had only one test against measurement (Sakano et al., arXiv:1205.3005)."}, "notes": ["The bands, and so the gap, were made self-consistent with spin–orbit coupling, with no atom moved.", "The crystal has an inversion, which with time reversal keeps every level twofold, so no band's spins are split.", "Coordinates of k are in the reciprocal axes of the conventional cell.", "The remaining notes are on the crystal's structure and ground state.", "The ground state's two gaps alone don't show whether spin–orbit coupling has inverted the bands."], "caution": "Some of these results are doubtful; see the notes after them.", "values": {"r²SCAN_gap_without_the_coupling_eV": 0.15, "r²SCAN_gap_with_the_coupling_eV": 0.08, "valence_top_at": "near k = (0.45, 0, 0)", "conduction_bottom_at": "Γ", "valence_spin_splitting_meV": 0, "valence_spin_splitting_coefficient_α_eV_Å": 0, "conduction_spin_splitting_meV": 0, "conduction_spin_splitting_coefficient_α_eV_Å": 0}, "measured": ["Measured: optical gap 2.0 eV (pyrite, polycrystal).", "Measured: optical gap 2.0 eV (298 K)."], "structure": {"cell": {"a": 5.638}, "sites": [["Os", "4a", 0, 0, 0], ["S", "8c", 0.385, 0.385, 0.385]], "relaxed_in": "r²SCAN", "starting_structure": "a measured one from the Crystallography Open Database"}, "ground_state": {"method": "r²SCAN", "program": "dft", "energy_above_hull_meV_per_atom": 0, "magnetic_order": "none"}, "notes_on_the_results": {"notes": ["In so narrow a gap the coupling may have inverted the bands, which this calculation doesn't check.", "Without the coupling, neither edge is a threefold level that lies clear of the other bands, so no split-off energy is given.", "The remaining notes are on the crystal's structure and ground state.", "Learned potentials relaxed some other structures of this formula and put them higher, and DFT didn't calculate them, so one may still be lower.", "In r²SCAN, a gap as narrow as this crystal's is often half the real one, or less."]}, "run_times": {"this_property": ["r²SCAN+SOC single point with band energies (12 atoms, 5×5×5 k-mesh, with a search for the band edges): 2.1 min on 16 vCPUs (AMD EPYC)."]}}